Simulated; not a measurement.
{"formula": "SrLaGa3", "space_group": "Cmcm", "property": "surface energy and work function", "of": {"face": "(1 3 0)", "terminations": ["Ga, with Ga at 0.56 Å and Sr at 0.70 Å beneath it as cut", "Sr, with La at 0.79 Å beneath it as cut"]}, "method": {"name": "r²SCAN on a slab", "program": "dft", "known_error": "In our r²SCAN tests, work functions were 0.2 eV too low on average and up to 0.7 (37 faces of 16 crystals), and five elements' mean surface energies within 21% of measurement; compounds' are untested."}, "notes": ["The surface stress is rough: in our test on one face of a metal, it went from 0.8 to 1.9 N/m with the mesh and the thickness.", "The cut breaks 18.2 La–Ga (3.35 to 3.44 Å), 9.1 Sr–Ga (3.29 to 3.30 Å), 3.0 Sr–Sr (4.11 Å) and 1.5 Ga–Ga (2.48 Å) bonds per nm², for the two new faces together.", "The slab's two sides differ, so its energy and stress are their means, and any pair of numbers is in the order of the terminations.", "The slab is bare and stoichiometric. A learned potential (PET-OMat) chose its cut and starting positions, from which r²SCAN relaxed it, with its middle held. A reconstruction may have been missed, and no other thickness was tried."], "values": {"mean_surface_energy_J_per_m2": 1.02, "work_function_eV": [3.18, 2.32], "mean_tensile_surface_stress_averaged_over_directions_N_per_m": 0.4, "outer_atoms_move_out_from_slab_middle_A": [{"Ga": -0.47}, {"Sr": -0.14}]}, "structure": {"cell": {"a": 4.526, "b": 27.284, "c": 4.322}, "sites": [["Sr", "4c", 0, 0.201, 0.25], ["La", "4c", 0, 0.9323, 0.25], ["Ga", "4c", 0, 0.3371, 0.25], ["Ga", "4c", 0, 0.523, 0.25], ["Ga", "4c", 0, 0.6138, 0.25]], "relaxed_in": "r²SCAN", "starting_structure": "a calculated one from the Alexandria database", "slab": {"atoms": 30, "thickness_A": 12.2, "surface_cell": {"a": 4.32, "b": 15.24, "gamma": 90.0}}}, "ground_state": {"method": "r²SCAN", "program": "dft", "energy_above_hull_meV_per_atom": 11, "magnetic_order": "none"}, "notes_on_the_results": {"notes": ["Another cut of this face gives 1.13 J/m², as the mean of its two sides.", "Another cut of this face gives 1.13 J/m²."]}, "run_times": {"this_property": ["The learned potential PET-OMat, first guess at the structure, which DFT may not use (10 atoms): 8 s on 4 vCPUs (AMD EPYC).", "The learned potential PET-OMat, screening and relaxations of candidate slabs, 3 runs (at most 112 atoms): from 59 s (1 face) to 3.1 min (14 faces) on 16 vCPUs, summing to 5.5 min.", "r²SCAN relaxation in a fixed cell (10 atoms, 72 k-points, cell with vacuum, 4 steps): 32 s on 4 vCPUs (AMD EPYC).", "r²SCAN single point, 2 runs (10 atoms): 34 s (156 k-points, cell with vacuum) and 93 s (780 k-points) on 4 vCPUs (Intel Xeon).", "r²SCAN relaxation in a fixed cell, 4 runs (30 atoms, 27 k-points, cell with vacuum): from 57 s (6 steps) to 2.3 min (9 steps) on 16 vCPUs, summing to 5.5 min.", "r²SCAN single point, 6 runs: from 26 s (10 atoms, 780 k-points) to 2.2 min (30 atoms, 52 k-points, cell with vacuum) on 16 vCPUs, summing to 6.2 min.", "Together these used 4.8 vCPU-hours.", "These runs were for 5 cuts of its faces together."]}}